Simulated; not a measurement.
{"formula": "TlFePaO5", "space_group": "P-1", "property": "relaxed structure and formation energy", "method": {"name": "r²SCAN+U (U = 2.5 eV on Fe)", "program": "dft", "known_error": "On oxides and halides with a U in our tests, it missed measured formation enthalpies by 0.03 eV per atom and volumes by 1% on average."}, "notes": ["A learned potential took the relaxation's first steps, and DFT finished it. No distortion of lower symmetry was looked for, except any that an order of spins or orbitals brings, so the crystal may be unstable against one.", "The values with spin–orbit coupling rest on a further run, with no atom moved and the spins started along c. All the others leave it out. With Pa to Cm we haven't tested the coupling's effect on the formation energy against measurement, and it can differ much between functionals and between programs.", "The hull is built from a list of measured and predicted phases of these elements, in the same method. Most of those were relaxed by a learned potential and then loosely by DFT, which in a few left the potential's cell as it was.", "The energies of the metals with a U, and of O₂, F₂ and Cl₂, each have a shift that is fitted to measured formation enthalpies.", "A label such as Pa1 counts that element's sites, in the structure's order.", "The formation energy is relative to hcp Tl, Fe's fitted energy, tetragonal Pa and O₂'s fitted energy.", "Our list of phases has no other structure of this formula, so none was compared.", "Few compounds of Pa have been made, so a missing competing phase is likelier than usual.", "Protactinium has no stable isotope, so this crystal is radioactive.", "In our tests on oxides, the gap in r²SCAN with a U missed measured ones by 0.5 eV on average, and was about as often too wide as too narrow.", "r²SCAN+U can choose the wrong magnetic order, or give one to a crystal that really has none."], "caution": "Some of these results are doubtful; see the notes after them.", "values": {"formation_energy_eV_per_atom": -2.317, "energy_above_hull_meV_per_atom": 165, "band_gap_eV": 0.5, "gap_is_direct": false, "least_direct_gap_eV": 0.63, "density_g_per_cm3": 7.41, "volume_Å3_per_atom": 16.0, "magnetic_order": "antiferromagnetic", "kind_of_order_is_decided_in_this_method": true, "net_moment_μB_per_formula_unit": 0.0, "formation_energy_with_spin_orbit_eV_per_atom": -2.314, "band_gap_with_spin_orbit_eV": 0.49, "dimensions_of_bonding": 3, "is_polar": false, "nearest_neighbours_Å": {"Fe–O": 1.86, "Pa–O": 2.09, "Tl–O": 2.35}, "neighbours": {"Tl": "5 O (1 at 2.35, 3 at 2.51 and 1 at 2.60 Å) [1 more O at 3.12 Å]", "Fe": "4 O at 1.86 to 1.91 Å [FeO₄ tetrahedron, angles 103 to 115°]", "Pa1 and Pa2": "6 O at 2.09 to 2.27 Å [PaO₆ octahedron, angles 84 to 96°]", "O1 and O3": "1 Fe at 1.87 to 1.88 Å, 1 Pa at 2.18 to 2.25 Å and 1 Tl at 2.35 to 2.51 Å", "O2": "2 Pa at 2.13 and 2.20 Å (137° apart) and 1 Tl at 2.51 Å", "O4": "1 Fe at 1.91 Å, 1 Pa at 2.27 Å and 2 Tl at 2.51 and 2.60 Å", "O5": "1 Fe at 1.86 Å and 1 Pa at 2.09 Å"}, "shortest_distances_of_other_pairs_Å": {"Tl–Fe": 3.55, "Tl–Pa": 3.59, "Fe–Pa": 3.65, "Tl–Tl": 3.99}, "lowest_mixture_of_other_formulas": [{"formula": "Fe2O3", "space_group": "R-3c", "share_of_atoms": 0.312, "formation_energy_eV_per_atom": -1.703, "structure_is_from": "the Materials Project"}, {"formula": "TlPaO3", "space_group": "Pm-3m", "share_of_atoms": 0.312, "formation_energy_eV_per_atom": -3.037, "structure_is_from": "the Materials Project"}, {"formula": "Pa2O5", "space_group": "R-3m", "share_of_atoms": 0.219, "formation_energy_eV_per_atom": -3.954, "structure_is_from": "our own calculations"}, {"formula": "Tl2O3", "space_group": "Ia-3", "share_of_atoms": 0.156, "formation_energy_eV_per_atom": -0.872, "structure_is_from": "the Materials Project"}], "energy_above_that_mixture_meV_per_atom": 165}, "structure": {"cell": {"a": 6.017, "b": 6.166, "c": 8.052, "alpha": 106.06, "beta": 102.18, "gamma": 109.03}, "sites": [["Tl", "2i", 0.3361, 0.677, 0.2881], ["Fe", "2i", 0.3136, 0.6893, 0.7424], ["Pa", "1a", 0, 0, 0], ["Pa", "1b", 0, 0, 0.5], ["O", "2i", 0.046, 0.6704, 0.8302], ["O", "2i", 0.0652, 0.9059, 0.2454], ["O", "2i", 0.2749, 0.3779, 0.5912], ["O", "2i", 0.3085, 0.8829, 0.5947], ["O", "2i", 0.384, 0.1979, 0.0744]], "relaxed_in": "r²SCAN+U (U = 2.5 eV on Fe)", "before_relaxation": {"source": "a calculated one from the Alexandria database", "space_group": "C2/c", "cell": {"a": 7.056, "b": 10.074, "c": 8.155, "beta": 114.41}, "sites": [["Tl", "4e", 0, 0.3247, 0.25], ["Fe", "4e", 0, 0.6888, 0.25], ["Pa", "4a", 0, 0, 0], ["O", "4e", 0, 0.0771, 0.25], ["O", "8f", 0.1225, 0.1994, 0.6311], ["O", "8f", 0.1934, 0.425, 0.9201]]}}, "notes_on_the_results": {"notes": ["The crystal's relaxation began in space group C2/c with 16 atoms in the primitive cell, and didn't keep that symmetry.", "Through its 5 O, Tl shares edges with 1 Tl and 2 Pa, and corners with 4 Fe and 2 Pa. Through its 4 O, Fe shares corners with 4 Tl and 4 Pa. Through its 6 O, Pa1 shares corners with 4 Tl, 4 Fe and 2 Pa (Pa–O–Pa 137°). Through its 6 O, Pa2 shares edges with 4 Tl, and corners with 4 Fe and 2 Pa (Pa–O–Pa 137°).", "Occupations of the d shells' natural orbitals, out of 1 for each spin, with U = 2.5 eV on Fe: Fe, majority 0.99 × 4, 0.98 and minority 0.23, 0.21, 0.20, 0.13, 0.12.", "The electrons with a U may settle in several states, and this is the lowest that a search found in this cell.", "The band gap is indirect, from the zone-boundary point k = (0.5, −0.5, 0) to the zone-boundary point k = (0, 0, 0.5). The least direct gap lies at the zone-boundary point k = (0, 0, 0.5). Here k is in the reciprocal axes of the conventional cell.", "Spin–orbit coupling changes the gap by at most a third, and on average narrows the direct gaps by under a third of the least one, so the bands are taken not to be inverted by it."]}, "run_times": {"relaxation_and_ground_state": ["The learned potential PET-OMat, first guess at the structure, which DFT may not use (16 atoms): 6 s on 4 vCPUs (AMD EPYC).", "r²SCAN+U single point, 4 runs (16 atoms): from 44 s to 89 s (both of those: 45 k-points, spin-polarised) on 4 vCPUs (Intel Xeon), summing to 4.4 min.", "r²SCAN+U single point, 44 runs: from 9 s (16 atoms, 120 k-points, spin-polarised, light settings) to 2.5 min (32 atoms, 64 k-points, spin-polarised, light settings) on 16 vCPUs, summing to 40 min.", "r²SCAN+U search for the lowest filling of the orbitals, 3 runs (spin-polarised, light settings): from 25 s to 55 s (both of those: 16 atoms, 12 k-points) on 4 vCPUs (Intel Xeon), summing to 2.2 min.", "r²SCAN+U relaxation, 15 runs: from 7 s (16 atoms, 36 k-points, 2 steps) to 79 min (32 atoms, 96 k-points, spin-polarised, 27 steps) on 16 vCPUs, summing to 3.1 h.", "r²SCAN+U single point with band energies, 4 runs (16 atoms, spin-polarised): from 34 s (180 k-points, bands at 15 k-points) to 4.3 min (180 k-points, bands at 293 k-points) on 16 vCPUs, summing to 7.6 min.", "r²SCAN+U+SOC single point with band energies, 2 runs (16 atoms, 48 k-points): 2.1 min (bands at 13 k-points) and 14 min (with a search for the band edges over many further k-points) on 16 vCPUs (AMD EPYC).", "Together these used 68 vCPU-hours."]}}